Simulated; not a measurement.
{"formula": "Sc6MgAl5", "space_group": "Cmmm", "property": "optical response and colour of a metal", "method": {"name": "r²SCAN", "program": "dft", "known_error": "In our tests on 21 metals, its reflectance near 633 nm missed the measured one by 4 percentage points in the median, but by 19 to 28 in copper, TiN and AuAl₂, and in an earlier test by 38 in VN."}, "notes": ["The spectrum is that of independent particles, without local fields or spin–orbit coupling. The free electrons' damping isn't calculated, but taken as 0.1 eV. The transitions between bands are smeared by 0.1 eV, and their lifetimes, which would smooth peaks and dips, are left out.", "A reflectance is a flat surface's at normal incidence, and the colour is that of its mirror reflection in daylight. They and ε are means over polarisations. The film is free-standing and has that mean ε, and the sunlight is AM1.5G. The sphere is far smaller than the wavelength, and a value for a range is a mean over photon energy.", "The lowest plasmon is taken as the first energy at which ε₁ rises through zero with an ε₂ under 2, or under 5 if that zero is sharp. The strongest peak of energy loss can lie far higher. Over 8 eV ε₁ often grazes zero, so the plasmon can be many eV wide, and another zero could have counted. Its energy hasn't been tested against measurement."], "values": {"unscreened_plasma_energy_of_free_electrons_eV": 3.14, "least_unscreened_plasma_energy_over_polarisations_eV": 2.9, "polarisation_of_plasmon_and_onset": "along c", "lowest_plasmon_eV": 14.16, "interband_onset_eV": null, "reflectance_percent": {"450 nm": 55, "550 nm": 60, "633 nm": 61, "650 nm": 61}, "permittivity_at_633_nm": {"ε1": -2.4, "ε2": 30}, "interband_ε2": {"0.5 eV": 12, "0.75 eV": 12, "1 eV": 15, "1.25 eV": 23, "1.5 eV": 34, "2 eV": 29, "3 eV": 12, "5 eV": 6.3}, "plasmonic_quality_−ε1/ε2_at_633_nm": 0.08, "colour_CIELAB": {"L*": 82, "a*": 0, "b*": 4, "C*": 4}, "sunlight_absorbed_by_an_opaque_piece_percent": 44, "daylight_through_a_10_nm_film_percent": 19, "width_of_hyperbolic_range_eV": 0.0, "absorption_of_a_small_sphere_in_water_um2_per_um3": {"400 to 700 nm": 15, "700 to 1350 nm": 3.1}, "mean_interband_ε2_from_800_to_2500_nm": 19}, "structure": {"cell": {"a": 4.824, "b": 14.488, "c": 6.762}, "sites": [["Sc", "4k", 0, 0, 0.2564], ["Sc", "8n", 0, 0.3304, 0.2507], ["Mg", "2b", 0.5, 0, 0], ["Al", "2c", 0.5, 0, 0.5], ["Al", "4i", 0, 0.1611, 0], ["Al", "4j", 0, 0.1656, 0.5]], "relaxed_in": "r²SCAN", "starting_structure": "a calculated one from the Alexandria database"}, "ground_state": {"method": "r²SCAN", "program": "dft", "energy_above_hull_meV_per_atom": 1, "magnetic_order": "none"}, "notes_on_the_results": {"notes": ["The free electrons' plasma energy is 3.14 eV (2.9 along a, 3.2 along b and 3.3 along c). The plasmon is given for light polarised along c, where the crystal conducts best. That polarisation's ε₁ first rises through zero at 0.64 eV, but with an ε₂ of 15 that is too damped to count as a plasmon. The lowest zero that is sharp, or has little loss, is the plasmon at 14.16 eV.", "Up to 8 eV, the mean ε₂ of the transitions between bands has local peaks of 38 at 1.6 eV and 10 at 6.2 eV. For light polarised along c, the ε₂ of the transitions between bands is already over 1 at 0.3 eV, the lowest energy that is looked at, so no onset is given. A clear window, in which it stays under 1 just above the plasmon, is looked for only where the plasmon lies under 5 eV.", "Between 0.5 and 5 eV, a small sphere of it in water absorbs with its most prominent peak at 4.40 eV, where its cross-section for each volume is 77 μm² per μm³ and ε is −2.1 + 5.4i for the polarisation that absorbs most. The sphere's plasmon needs ε₁ near −3.5 and a small ε₂.", "From 4.67 eV to 5.03 eV, ε₁ is negative for one polarisation and positive for another, and that is the widest of several such stretches. But to count as hyperbolic it has to be larger in size than ε₂ in both, and no such range is 0.05 eV wide. Within that stretch it comes nearest at 4.80 eV, where ε is 0.29 + 6.3i along a, 0.04 + 6.3i along b and −0.45 + 6.6i along c."]}, "run_times": {"this_property": ["r²SCAN single point with independent-particle optics (12 atoms, 270 k-points, 135-point k-mesh for the optics, 146 bands, k·p interpolation between the k-points): 78 s on 4 vCPUs (AMD EPYC)."]}}